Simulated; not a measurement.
{"formula": "MgMnP2O7", "space_group": "P-1", "property": "relaxed structure and formation energy", "method": {"name": "r²SCAN+U (U = 1.7 eV on Mn)", "program": "dft", "known_error": "On oxides and halides with a U in our tests, it missed measured formation enthalpies by 0.03 eV per atom and volumes by 1% on average. Its competing phases and elements may have used any of our builds. Put on one zero, their energies agreed within 0.13 meV per atom in nine of ten, but about one magnetic run in fifty ended in another state."}, "notes": ["A learned potential took the relaxation's first steps, and DFT finished it. No distortion of lower symmetry was looked for, except any that an order of spins or orbitals brings, so the crystal may be unstable against one.", "The hull is built from a list of measured and predicted phases of these elements, in the same method. Most of those were relaxed by a learned potential and then loosely by DFT, which in a few left the potential's cell as it was.", "The energies of the metals with a U, and of O₂, F₂ and Cl₂, each have a shift that is fitted to measured formation enthalpies.", "A label such as P1 counts that element's sites, in the structure's order.", "The formation energy is relative to hcp Mg, Mn's fitted energy, black P (measured enthalpies usually start from red P or else from white P, which lies higher) and O₂'s fitted energy.", "Its gap is called direct or indirect in the zone of the magnetic cell, which is twice as large as the crystal's primitive cell and folds its bands.", "In our tests on oxides of divalent Mn or Ni, the gap in r²SCAN with a U was mostly too narrow, by up to 1.8 eV.", "r²SCAN+U can choose the wrong magnetic order, or give one to a crystal that really has none."], "values": {"formation_energy_eV_per_atom": -2.626, "energy_above_hull_meV_per_atom": 40, "band_gap_eV": 4.2, "gap_is_direct": true, "least_direct_gap_eV": 4.2, "density_g_per_cm3": 3.34, "volume_Å3_per_atom": 11.45, "magnetic_order": "antiferromagnetic", "kind_of_order_is_decided_in_this_method": true, "net_moment_μB_per_formula_unit": 0.0, "dimensions_of_bonding": 3, "is_polar": false, "nearest_neighbours_Å": {"P–O": 1.5, "Mg–O": 2.02, "Mn–O": 2.02}, "neighbours": {"Mg": "5 O at 2.02 to 2.15 Å [distorted MgO₅ trigonal bipyramid]", "Mn": "7 O (5 at 2.02 to 2.27 and 2 at 2.82 to 2.85 Å)", "P1 and P2": "4 O at 1.50 to 1.64 Å", "O1": "2 P at 1.59 and 1.64 Å (131° apart) and 1 Mn at 2.82 Å", "O2": "1 P at 1.52 Å and 2 Mg at 2.07 and 2.08 Å", "O3 and O7": "1 P at 1.53 Å, 1 Mg at 2.09 to 2.15 Å and 1 Mn at 2.16 to 2.24 Å", "O4": "1 P at 1.51 Å, 1 Mg at 2.02 Å and 1 Mn at 2.85 Å", "O5": "1 P at 1.50 Å and 1 Mn at 2.02 Å (P–O–Mn 138°)", "O6": "1 P at 1.52 Å and 2 Mn at 2.11 and 2.27 Å"}, "shortest_distances_of_other_pairs_Å": {"Mn–P": 3.1, "Mg–Mg": 3.21, "Mn–Mn": 3.46, "Mg–Mn": 3.5}, "lowest_mixture_of_other_formulas": [{"formula": "Mg2P2O7", "space_group": "P2_1/c", "share_of_atoms": 0.5, "formation_energy_eV_per_atom": -2.866, "structure_is_from": "the Materials Project"}, {"formula": "Mn2P2O7", "space_group": "C2/m", "share_of_atoms": 0.5, "formation_energy_eV_per_atom": -2.459}], "energy_above_that_mixture_meV_per_atom": 36}, "structure": {"cell": {"a": 6.266, "b": 6.639, "c": 6.914, "alpha": 78.69, "beta": 63.72, "gamma": 80.48}, "sites": [["Mg", "2i", 0.2, 0.16, 0.3731], ["Mn", "2i", 0.3919, 0.3124, 0.723], ["P", "2i", 0.1413, 0.6336, 0.1965], ["P", "2i", 0.2617, 0.8255, 0.7443], ["O", "2i", 0.0866, 0.7574, 0.9916], ["O", "2i", 0.0961, 0.927, 0.6386], ["O", "2i", 0.1097, 0.3405, 0.6188], ["O", "2i", 0.2221, 0.4129, 0.1513], ["O", "2i", 0.3162, 0.7509, 0.2134], ["O", "2i", 0.4054, 0.6353, 0.6445], ["O", "2i", 0.4355, 0.9689, 0.7343]], "relaxed_in": "r²SCAN+U (U = 1.7 eV on Mn)", "before_relaxation": {"source": "a calculated one from the Materials Project", "space_group": "P-1", "cell": {"a": 6.307, "b": 6.772, "c": 7.075, "alpha": 77.68, "beta": 64.26, "gamma": 80.29}, "sites": [["Mg", "2i", 0.1946, 0.1648, 0.3805], ["Mn", "2i", 0.3983, 0.3092, 0.7136], ["P", "2i", 0.1437, 0.6347, 0.1931], ["P", "2i", 0.2653, 0.8223, 0.7419], ["O", "2i", 0.0926, 0.7543, 0.9858], ["O", "2i", 0.0979, 0.9245, 0.6369], ["O", "2i", 0.1064, 0.3341, 0.6278], ["O", "2i", 0.2175, 0.4143, 0.1604], ["O", "2i", 0.3202, 0.7498, 0.2083], ["O", "2i", 0.4059, 0.634, 0.6446], ["O", "2i", 0.4409, 0.9639, 0.7293]]}}, "notes_on_the_results": {"notes": ["Through its 5 O, Mg shares an edge with 1 Mg, and corners with 3 Mn and 5 P. Through its 7 O, Mn shares edges with 1 Mn and 1 P, and corners with 3 Mg and 6 P. Through its 4 O, P1 shares an edge with 1 Mn, and corners with 2 Mg, 2 Mn and 1 P (P–O–P 131°). Through its 4 O, P2 shares corners with 3 Mg, 4 Mn and 1 P (P–O–P 131°).", "The crystal lies 40 meV per atom above another structure of this formula, one from the Materials Project in space group C2. That structure has a formation energy of −2.666 eV per atom and 11.0 Å³ per atom, and is listed with 11 atoms in its primitive cell. On its own mesh of k-points, that structure's gap is 4.2 eV in r²SCAN+U (a full calculation may find another magnetic order, and a gap that differs by about 1 eV).", "Occupations of the d shells' natural orbitals, out of 1 for each spin, with U = 1.7 eV on Mn: Mn, majority 1.00 × 3, 0.99, 0.98 and minority 0.09, 0.06, 0.03, 0.02 × 2."]}, "run_times": {"relaxation_and_ground_state": ["The learned potential PET-OMat, first guess at the structure, which DFT may not use (22 atoms): 10 s on 4 vCPUs (AMD EPYC).", "r²SCAN+U single point, 26 runs (spin-polarised): from 4 s (22 atoms, 36 k-points, light settings) to 31 s (44 atoms, 90 k-points) on 16 vCPUs, summing to 4.7 min.", "r²SCAN+U relaxation (22 atoms, 48 k-points, spin-polarised, 8 steps): 17 s on 16 vCPUs (AMD EPYC).", "r²SCAN+U single point with band energies, 2 runs (44 atoms, 90 k-points, spin-polarised): 51 s (bands at 22 k-points) and 85 s (bands at 93 k-points) on 16 vCPUs (AMD EPYC).", "Together these used 1.9 vCPU-hours."]}}